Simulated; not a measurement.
{"formula": "CoNiPd6", "space_group": "P4/mmm", "property": "relaxed structure and formation energy", "method": {"name": "r²SCAN", "program": "dft", "known_error": "On magnetic metals in our tests, it missed measured formation enthalpies by 0.08 eV per atom and volumes by 2% on average. Its competing phases and elements may have used any of our builds. Put on one zero, their energies agreed within 0.13 meV per atom in nine of ten, but about one magnetic run in fifty ended in another state."}, "notes": ["A learned potential took the relaxation's first steps, and DFT finished it. No distortion of lower symmetry was looked for, except any that an order of spins or orbitals brings, so the crystal may be unstable against one.", "The hull is built from a list of measured and predicted phases of these elements, in the same method. Most of those were relaxed by a learned potential and then loosely by DFT, which in a few left the potential's cell as it was.", "In our tests the cohesive energies of 22 transition metals missed by 0.4 eV per atom on average, and a compound carries its elements' errors in proportion.", "The states at the Fermi level are averaged over about 0.1 eV.", "A label such as Pd1 counts that element's sites, in the structure's order.", "The formation energy is relative to ferromagnetic fcc Co (lower in r²SCAN than its usual form), ferromagnetic fcc Ni and fcc Pd (ferromagnetic in r²SCAN, unlike the real metal; the moments lower that metal by about 10 meV per Pd atom).", "Our list of phases has no other structure of this formula, so none was compared.", "r²SCAN puts the magnetic metals Cr, Fe and Co too low in energy beside many of their compounds, so one that has been made can seem unstable, most of all where that element is among its competing phases. In our tests, the formation energies of CoSb, Co₂P, Zr₂Co, HfCo₂, FeGe, FeSi and Cr₃Si lay about 0.1 to 0.2 eV per atom above measured ones, but those of Pt's alloys with Cr or Fe (CrPt₃, FePt, FePt₃ and Fe₃Pt) lay about as far below.", "r²SCAN can give a metal moments that are too large, or that the real one lacks, and can choose the wrong order."], "values": {"formation_energy_eV_per_atom": 0.017, "energy_above_hull_meV_per_atom": 41, "cohesive_energy_eV_per_atom": 4.23, "band_gap_eV": 0.0, "states_at_fermi_level_per_eV_per_atom": 1.14, "unenhanced_sommerfeld_coefficient_mJ_per_K2_per_mol_of_atoms": 2.7, "density_g_per_cm3": 11.11, "volume_Å3_per_atom": 14.13, "magnetic_order": "ferromagnetic", "kind_of_order_is_decided_in_this_method": true, "net_moment_μB_per_formula_unit": 5.22, "dimensions_of_bonding": 3, "is_polar": false, "nearest_neighbours_Å": {"Co–Pd": 2.71, "Ni–Pd": 2.71, "Pd–Pd": 2.71}, "neighbours": {"Co": "12 Pd (4 at 2.71 and 8 at 2.72 Å) [cuboctahedron]", "Ni": "12 Pd at 2.71 Å [cuboctahedron]", "Pd1": "4 Co at 2.71 Å and 8 Pd at 2.72 Å [cuboctahedron]", "Pd2": "8 Pd at 2.71 Å and 4 Ni at 2.71 Å [cuboctahedron]", "Pd3": "2 Ni at 2.71 Å, 8 Pd (6 at 2.71 and 2 at 2.72 Å) and 2 Co at 2.72 Å [cuboctahedron]"}, "shortest_distances_of_other_pairs_Å": {"Co–Ni": 3.84, "Co–Co": 3.84, "Ni–Ni": 3.84}, "lowest_mixture_of_other_formulas": [{"formula": "Co2NiPd6", "space_group": "Fmmm", "share_of_atoms": 0.433, "formation_energy_eV_per_atom": -0.027, "structure_is_by_analogy": true}, {"formula": "NiPd3", "space_group": "P4/mmm", "share_of_atoms": 0.308, "formation_energy_eV_per_atom": -0.023, "structure_is_by_analogy": true}, {"formula": "CoPd8", "space_group": "I4/mmm", "share_of_atoms": 0.26, "formation_energy_eV_per_atom": -0.021, "structure_is_from": "OQMD"}], "energy_above_that_mixture_meV_per_atom": 41}, "structure": {"cell": {"a": 3.838, "c": 7.674}, "sites": [["Co", "1a", 0, 0, 0], ["Ni", "1b", 0, 0, 0.5], ["Pd", "1c", 0.5, 0.5, 0], ["Pd", "1d", 0.5, 0.5, 0.5], ["Pd", "4i", 0, 0.5, 0.2508]], "relaxed_in": "r²SCAN", "before_relaxation": {"source": "a calculated one from the Alexandria database", "space_group": "P4/mmm", "cell": {"a": 3.865, "c": 7.75}, "sites": [["Co", "1a", 0, 0, 0], ["Ni", "1b", 0, 0, 0.5], ["Pd", "1c", 0.5, 0.5, 0], ["Pd", "1d", 0.5, 0.5, 0.5], ["Pd", "4i", 0, 0.5, 0.2489]]}}, "run_times": {"relaxation_and_ground_state": ["The learned potential PET-OMat, first guess at the structure, which DFT may not use (8 atoms): 10 s on 4 vCPUs (AMD EPYC).", "r²SCAN single point, 8 runs (spin-polarised): from 39 s (8 atoms, 72 k-points) to 2.6 min (8 atoms, 810 k-points) on 4 vCPUs (AMD EPYC), summing to 10 min.", "r²SCAN single point, 6 runs (spin-polarised): from 45 s (16 atoms, 192 k-points, light settings) to 13 min (32 atoms, 96 k-points, light settings) on 16 vCPUs (AMD EPYC), summing to 42 min.", "r²SCAN relaxation, 3 runs (spin-polarised): from 81 s (8 atoms, 384 k-points, 6 steps) to 15 min (16 atoms, 160 k-points, 8 steps) on 16 vCPUs (AMD EPYC), summing to 18 min.", "r²SCAN relaxation (16 atoms, 400 k-points, spin-polarised, 6 steps): 12 min on 32 vCPUs (AMD EPYC).", "r²SCAN single point, 5 runs (8 atoms): from 11 s (384 k-points, light settings) to 50 s (800 k-points, spin-polarised) on 4 vCPUs (AMD EPYC), summing to 2.4 min.", "r²SCAN single point, 4 runs (16 atoms, spin-polarised): from 20 s (192 k-points, light settings) to 57 s (400 k-points) on 16 vCPUs (AMD EPYC), summing to 2.4 min.", "r²SCAN relaxation, 2 runs (spin-polarised, 5 steps): 26 s (8 atoms, 800 k-points) and 55 s (16 atoms, 160 k-points) on 16 vCPUs (AMD EPYC).", "r²SCAN single point with band energies (8 atoms, 800 k-points, bands at 175 k-points, spin-polarised): 24 s on 16 vCPUs (AMD EPYC).", "Together these used 24 vCPU-hours."]}}